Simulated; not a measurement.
{"title": "First ligand exchange, on β-Si₃N₄(0001) with 6.0 NH₂ and 6.0 NH per nm²: TiF₄ binds at N–H and loses F as HF", "sort": "first ligand exchange", "process": "Steps of this sort occur in a precursor's half-cycle of atomic layer deposition. These molecules and this surface are one of many combinations that were calculated for comparison, and need not be a working process.", "equation": "N–H* + TiF₄ → N–TiF₃* + HF", "notation": "A star marks what is bound to the surface.", "surface": "β-Si₃N₄(0001) with 6.0 NH₂ and 6.0 NH per nm²", "molecules": ["TiF₄, titanium tetrafluoride", "HF, hydrogen fluoride"], "series": [{"series": "on several surfaces: TiF₄ binds at X–H and loses F as HF", "what_changes": "the surface", "here": "β-Si₃N₄(0001) with 6.0 NH₂ and 6.0 NH per nm²"}, {"series": "on β-Si₃N₄(0001) with 6.0 NH₂ and 6.0 NH per nm²: MF₄ binds at N–H and loses F as HF", "what_changes": "the central atom M", "here": "Ti"}, {"series": "on β-Si₃N₄(0001) with 6.0 NH₂ and 6.0 NH per nm²: TiL₄ binds at N–H and loses L as HL", "what_changes": "the ligand L", "here": "F"}], "method": {"slab": "The slab was cut from the bulk crystal, with five atomic planes. Its lowest layers are held at the bulk's places, and their cut bonds are capped with H. Its top was annealed with the learned potential PET-MAD-S 1.6, and r²SCAN+rVV10 then chose among several forms. The cell has r²SCAN+rVV10's own lattice constants. The crystal's own narrow channels run straight through the slab, to its held back. For this record DFT relaxed all but the 60 held atoms of the slab's 159 (Si₄₅N₆₉H₄₅), in a periodic cell of 13.16 by 13.16 Å at 120° (1.50 nm²) that is 25 Å high. Any DFT that went into making the slab beforehand, as for its lattice constants, was done in our DFT code, another plane-wave PAW code.", "dft": "Plane-wave PAW DFT in VASP 6.6.1, with a cutoff of 500 eV, the Γ point alone, Gaussian smearing of 0.01 eV and a dipole correction. Each gas is one molecule in a box, at the same cutoff. The PAW datasets are VASP's F_GW_new, H_GW, N_GW_new, Si and Ti_sv_GW, whose projectors are applied in real space on slabs. Structures were converged on r²SCAN+rVV10's own forces, to 0.03 eV/Å unless a doubt says otherwise, by our optimiser, in which a learned potential only chooses the next point. Each energy is then a single point from a fresh start, with its total moment held at a whole number. Where a closed shell on a slab had orbitals that polarise easily, or a narrow gap, a start with opposed moments was tried too, and a triplet if that won, if the gap was narrow or, in r²SCAN+rVV10, if one atom had filled and empty levels close together. A molecule with a small gap was tried at other total moments. Other methods began from r²SCAN+rVV10's moments, and on a slab kept an open shell's total. The lowest state is given, and that search can miss a lower one. The values in HSE06-D3(BJ), rev-vdW-DF2 and RPBE are such single points on r²SCAN+rVV10's structures, and not those methods' own minima or saddles. RPBE has no dispersion term, so can put a state that dispersion binds, as it does a large adsorbed molecule, far too high. Short launches in RPBE start each run, seed its spins, and print the charges of r²SCAN+rVV10's orbitals, which they then hold still. Their energies and forces, of which VASP can warn, aren't used.", "search": "Paths were searched with the potential PET-MAD (PET-MAD-S 1.6, learned from r²SCAN without spin), with D3(BJ) added. From 26 choices of reacting atoms it relaxed 203 poses with the bonds half made, tried to climb from 32 of them to saddles, and drove the bonds from 20 other starts, and found 27 paths, repeats included. The choices were of these sorts: at an NH₂ bonded to one Si, with that group's own hydrogen; at an NH₂ bonded to one Si, with the proton brought to an NH bonded to two Si; at an NH₂ bonded to one Si, with the proton brought to an NH₂ bonded to one Si; at an NH bonded to two Si, with that group's own hydrogen; at an NH bonded to two Si, with the proton brought to an NH₂ bonded to one Si; at an NH bonded to two Si, with the proton brought to an NH bonded to two Si; at an NH bonded to two Si, with that group's own hydrogen, from a start that also touches an NH₂ bonded to one Si; at an NH₂ bonded to one Si, with that group's own hydrogen, from a start that also touches an NH bonded to two Si; and 1 more. A second learned potential made 165 further searches for saddles and relaxed 200 poses of the adsorbed gas. 10 of the lowest paths were then tried in DFT. The record gives one that runs downhill from the gas if there is one, and otherwise the lowest, preferring those without side reactions. Each saddle has a negative curvature in DFT, and was followed down on both sides. A lower path, or another reaction altogether, may exist. Any barrier between the gas and the path's start wasn't searched for in DFT.", "clusters": "A value “on a cluster” is the slab's in HSE06-D3(BJ), plus the named method's less HSE06-D3(BJ)'s on H9F4N3Si2Ti, which is cut from each structure around the reacting atoms, with H on its 5 cut bonds. A gas is its own cluster. Those runs are PySCF's, all-electron and scalar-relativistic (X2C), with density fitting and no counterpoise correction. The functionals are in x2c-TZVPPall with added diffuse functions, and the VV10 and rVV10 terms are evaluated on densities that were converged without them. CCSD(T) is on restricted Hartree–Fock orbitals in x2c-TZVPPall, with a frozen core, and without the empty natural orbitals that MP2 and HSE06 hardly fill. MP2 adds those orbitals and the step to x2c-QZVPPall with diffuse functions, without extrapolating. Whatever the cluster leaves out, such as most of a molecule's binding by dispersion, stays the hybrid's. As a test of the cut, the change from r²SCAN+rVV10 to HSE06-D3(BJ) in the barrier differs by 0.02 eV between cluster and slab, or 2% of that value. In six other cases, ωB97M-V's values on a cluster lay a mean 0.07 eV (6%) from its values on the whole slab in our DFT code, mostly binding more, and 0.19 eV (25%) for one adsorption.", "zero_point_terms": "They are harmonic, from the vibrations of 15 atoms at and around the reacting bonds, with all the others held. Each is for r²SCAN+rVV10's own states, and needn't suit a method whose value is between others. DFT's are from central differences of 0.03 Å, which soften the turning of an X–H, so that a free H₂'s or HF's reads up to about 200i cm⁻¹. "}, "known_errors": ["This sort of step missed our check against measurements. Against 4 measured apparent activation energies, of silanes with silica's OH and of water with Al–CH₃, with zero-point terms added, r²SCAN+rVV10 was off by 0.27 eV on average (31% of their mean size), and too low in 2. On the same structures the error was 0.26 eV (30%) in HSE06-D3(BJ), 0.28 eV (33%) in rev-vdW-DF2, 0.48 eV (56%) in RPBE. Of 5 differences over 0.3 eV between those cases, r²SCAN+rVV10 had the right sign in 3, and was off by 0.45 eV (55%) on average. One reference was measured in supercritical CO₂, and one is our slope through two measured rates. No barrier of a metal precursor, or on a nitride, was checked. As a rough test of energies, one molecule's ligand exchanges in r²SCAN+rVV10 released this share of a whole cycle's measured heat, which includes the film's condensation: 72% for Al₂O₃. These checks, and any counts of repeated searches, are from calculations in our DFT code, another code. On our DFT code's structures for 81 cases, VASP's barriers and energies differed from that code's by a mean 0.016 eV in r²SCAN+rVV10 (1.4% of their mean size), by 0.009 eV or less in HSE06-D3(BJ) and RPBE (under 1%), and by 0.031 eV in rev-vdW-DF2 (3%). In the 38 quickest of 64 cases that were repeated whole, r²SCAN+rVV10's values differed by a median 0.013 eV (1%). But three of those searches ended with another path or site, and had values up to fourfold, or 1.5 eV, apart.", "In 97 random steps of this kind, searched with one potential, a second search with twice the tries found a path more than 0.1 eV lower, or one with no barrier, in 16, where barriers averaged 0.9 eV. Three slower ones hadn't ended, and neither search can find a mechanism that wasn't among its routes.", "In our DFT code, a finer k-mesh moved barriers and reaction energies by under 0.01 eV on average (under 1%), and by 0.17 eV at most.", "Energies are electronic ones, extrapolated to no smearing, with no zero-point, thermal or entropy terms and no spin–orbit coupling. They hold for this slab and coverage, and the slab's size wasn't varied for this case."], "reacting_bonds": {"site_and_mechanism": "at an NH₂ bonded to one Si, with that group's own hydrogen, from a start that also touches an NH₂ bonded to one Si (as the search began, since a pair that it drew together doesn't meet on the path)", "bonds_to_form": ["Ti160–N143"], "bonds_to_break": ["N143–H147", "Ti160–F161"], "pairs_that_the_search_drew_together": ["Ti160–N134", "H147–F161"]}, "outcome": "One saddle was found on the path. The path's largest rise is from the path's start to the products apart.", "values": [{"quantity": "barrier", "definition": "The energy of the saddle less that of the path's start.", "eV": {"r²SCAN+rVV10": 1.42, "CCSD(T) on a cluster": 1.43, "HSE06-D3(BJ)": 1.33, "rev-vdW-DF2": 1.3, "RPBE": 1.13, "ωB97M-V on a cluster": 1.44}, "agreement": "The slab's 3 methods with dispersion span 0.12 eV, or 8% of r²SCAN+rVV10's value.", "zero_point_term_to_add_eV": {"r²SCAN+rVV10": -0.14}}, {"quantity": "saddle's energy from the gas", "definition": "The energy of the saddle less that of the reactants apart. It's negative where the saddle lies below the gas's level.", "eV": {"r²SCAN+rVV10": 0.15, "CCSD(T) on a cluster": 0.1, "HSE06-D3(BJ)": 0.09, "rev-vdW-DF2": 0.28, "RPBE": 0.99, "ωB97M-V on a cluster": 0.19}, "agreement": "The slab's 3 methods with dispersion agree on the sign, and span 0.19 eV, or 127% of r²SCAN+rVV10's value. RPBE, without dispersion, has the same sign as r²SCAN+rVV10.", "zero_point_term_to_add_eV": {"r²SCAN+rVV10": -0.06}}, {"quantity": "reverse barrier", "definition": "The energy of the saddle less that of the path's end.", "eV": {"r²SCAN+rVV10": 0.01, "CCSD(T) on a cluster": 0.01, "HSE06-D3(BJ)": 0.01, "rev-vdW-DF2": 0.01, "RPBE": 0.0, "ωB97M-V on a cluster": 0.0}, "agreement": "The slab's 3 methods with dispersion span 0.00 eV.", "zero_point_term_to_add_eV": {"r²SCAN+rVV10": -0.02}}, {"quantity": "largest rise", "definition": "Each method's own largest rise from one state to a later one, between the reactants and the products, among the states that it calculated. In r²SCAN+rVV10 it's from the path's start to the products apart.", "eV": {"r²SCAN+rVV10": 1.7, "CCSD(T) on a cluster": 1.48, "HSE06-D3(BJ)": 1.45, "rev-vdW-DF2": 1.47, "RPBE": 1.14, "ωB97M-V on a cluster": 1.54}, "agreement": "The slab's 3 methods with dispersion span 0.25 eV, or 15% of r²SCAN+rVV10's value.", "zero_point_term_to_add_eV": {"r²SCAN+rVV10": -0.18}}, {"quantity": "adsorption energy", "definition": "The energy of the path's start less that of the reactants apart. It's negative where the gas binds, before it reacts. Places near the reacting sites were searched, and DFT also began from the lowest pose of a separate search over the whole face.", "eV": {"r²SCAN+rVV10": -1.27, "CCSD(T) on a cluster": -1.33, "HSE06-D3(BJ)": -1.23, "rev-vdW-DF2": -1.01, "RPBE": -0.14, "ωB97M-V on a cluster": -1.25}, "agreement": "The slab's 3 methods with dispersion agree on the sign, and span 0.26 eV, or 20% of r²SCAN+rVV10's value. RPBE, without dispersion, has the same sign as r²SCAN+rVV10.", "zero_point_term_to_add_eV": {"r²SCAN+rVV10": 0.08}}, {"quantity": "reaction energy", "definition": "The energy of the products apart less that of the reactants apart. It's negative where the step releases energy. The surface after was relaxed from this path's end, and may not be in its lowest form.", "eV": {"r²SCAN+rVV10": 0.44, "CCSD(T) on a cluster": 0.16, "HSE06-D3(BJ)": 0.22, "rev-vdW-DF2": 0.46, "RPBE": 0.85, "ωB97M-V on a cluster": 0.29}, "agreement": "The slab's 3 methods with dispersion agree on the sign, and span 0.24 eV, or 55% of r²SCAN+rVV10's value. RPBE, without dispersion, has the same sign as r²SCAN+rVV10.", "zero_point_term_to_add_eV": {"r²SCAN+rVV10": -0.1}}, {"quantity": "reaction energy to the lowest product found", "definition": "The same equation's energy, to the lowest product of a separate search over sites and conformers, which a learned potential proposed and DFT relaxed. No path to that product was calculated. This case's series take this value. Its route or site, before it relaxed: at an NH bonded to two Si, with that group's own hydrogen. In it N97 is bonded to Si86, Si70 and Ti160; Ti160 is bonded to F164, F163, F161, N97, N144 and N134. It's the lower of the two in r²SCAN+rVV10, but in RPBE the product of the plain reaction energy lies lower.", "eV": {"r²SCAN+rVV10": 0.31, "HSE06-D3(BJ)": 0.13, "rev-vdW-DF2": 0.49, "RPBE": 1.29}, "agreement": "The slab's 3 methods with dispersion agree on the sign, and span 0.36 eV, or 116% of r²SCAN+rVV10's value. RPBE, without dispersion, has the same sign as r²SCAN+rVV10."}, {"quantity": "reaction energy before anything leaves", "definition": "The energy of the path's end less that of the reactants apart.", "eV": {"r²SCAN+rVV10": 0.15, "CCSD(T) on a cluster": 0.09, "HSE06-D3(BJ)": 0.09, "rev-vdW-DF2": 0.28, "RPBE": 1.0, "ωB97M-V on a cluster": 0.19}, "agreement": "The slab's 3 methods with dispersion agree on the sign, and span 0.19 eV, or 127% of r²SCAN+rVV10's value. RPBE, without dispersion, has the same sign as r²SCAN+rVV10.", "zero_point_term_to_add_eV": {"r²SCAN+rVV10": -0.04}}, {"quantity": "desorption energy of what leaves", "definition": "The energy of the products apart less that of the path's end. It includes the surface's relaxation afterwards, and no barrier to it was searched for.", "eV": {"r²SCAN+rVV10": 0.29, "CCSD(T) on a cluster": 0.06, "HSE06-D3(BJ)": 0.14, "rev-vdW-DF2": 0.18, "RPBE": -0.15, "ωB97M-V on a cluster": 0.1}, "agreement": "The slab's 3 methods with dispersion agree on the sign, and span 0.15 eV, or 52% of r²SCAN+rVV10's value. RPBE, without dispersion, has the opposite sign to r²SCAN+rVV10.", "zero_point_term_to_add_eV": {"r²SCAN+rVV10": -0.06}}], "rate_constants": {"about": "log₁₀ of rates in s⁻¹ over one saddle at one site, by harmonic transition-state theory. Each takes its method's energies, and r²SCAN+rVV10's quantum vibrations of the atoms that the zero-point terms cover, with those under 50 cm⁻¹ raised to that. The spread is that of the methods with dispersion. It isn't the whole error, since tunnelling, other paths, anharmonic motion and the other atoms' entropy are left out. None is given where a barrier is too low for the theory, or from a molecule that the method binds by under 3kT. They haven't been checked against measurements, and aren't rates of growth or etching.", "tables": [{"of": "From the gas over the saddle. It's for a free site and an ideal gas at 1 Torr, and holds while adsorbed molecules mostly desorb again. None is given where they would mostly fill the site. The products lie above this saddle, so the whole step can be far slower.", "rates": [{"celsius": 200, "log10_per_second": {"r²SCAN+rVV10": null, "CCSD(T) on a cluster": null, "HSE06-D3(BJ)": null, "rev-vdW-DF2": -0.9, "RPBE": -8.5, "ωB97M-V on a cluster": null}}, {"celsius": 300, "log10_per_second": {"r²SCAN+rVV10": 0.8, "CCSD(T) on a cluster": 1.2, "HSE06-D3(BJ)": 1.3, "rev-vdW-DF2": -0.4, "RPBE": -6.6, "ωB97M-V on a cluster": 0.4}, "spread_in_decades": 1.7}, {"celsius": 400, "log10_per_second": {"r²SCAN+rVV10": 1.0, "CCSD(T) on a cluster": 1.4, "HSE06-D3(BJ)": 1.5, "rev-vdW-DF2": 0.0, "RPBE": -5.3, "ωB97M-V on a cluster": 0.7}, "spread_in_decades": 1.5}]}, {"of": "From the path's start over the saddle. The molecule can desorb instead, so this doesn't rank gases by how readily they react. The products lie above this saddle, so the whole step can be far slower.", "rates": [{"celsius": 100, "log10_per_second": {"r²SCAN+rVV10": -4.0, "CCSD(T) on a cluster": -4.1, "HSE06-D3(BJ)": -2.7, "rev-vdW-DF2": -2.3, "RPBE": null, "ωB97M-V on a cluster": -4.3}, "spread_in_decades": 2.0}, {"celsius": 200, "log10_per_second": {"r²SCAN+rVV10": -0.2, "CCSD(T) on a cluster": -0.3, "HSE06-D3(BJ)": 0.8, "rev-vdW-DF2": 1.1, "RPBE": null, "ωB97M-V on a cluster": -0.4}, "spread_in_decades": 1.5}, {"celsius": 300, "log10_per_second": {"r²SCAN+rVV10": 2.3, "CCSD(T) on a cluster": 2.2, "HSE06-D3(BJ)": 3.1, "rev-vdW-DF2": 3.4, "RPBE": null, "ωB97M-V on a cluster": 2.1}, "spread_in_decades": 1.3}, {"celsius": 400, "log10_per_second": {"r²SCAN+rVV10": 4.0, "CCSD(T) on a cluster": 4.0, "HSE06-D3(BJ)": 4.7, "rev-vdW-DF2": 4.9, "RPBE": null, "ωB97M-V on a cluster": 3.8}, "spread_in_decades": 1.1}]}]}, "notes": ["HSE06-D3(BJ)'s exact exchange is on VASP's coarser grid (PRECFOCK = Fast). "], "states": {"about": "All of these are r²SCAN+rVV10's, unless a key names another method. An atom's number is its place in the cell, and a bonded neighbour is any atom within about 1.3 times the sum of the covalent radii, which at a saddle can be a mere contact. Energies count from the surface before the step, with any arriving gas far away. An imaginary wavenumber is from DFT's curvature along a direction that the optimiser's model gave, so its size is roughly a lower limit. Stiff vibrations are the harmonic ones above 1300 cm⁻¹, of the atoms around the reacting bonds alone. A slab's gap and edges are those of the whole thin slab at its k-points, surface states and underside included, so they aren't the material's own. Where a molecule has no bound empty level, its LUMO is a state of its box. The dipole is the whole cell's, and is positive where its positive end is on top. Bader's charges are from VASP's smooth valence density, in basins that critic2 found, and in tests lay up to 0.23 e from those of our DFT code (about 6% of Si's, and 10% of H's). ", "in_order": [{"state": "the surface before the step", "is": "a minimum", "lengths_Å": {"N143–H147": 1.01}, "stiff_vibrations_per_cm": [1524, 1529, 3501, 3502, 3555, 3602, 3603], "bonded_neighbours_Å": {"N134": "H140 1.01, H137 1.01, Si86 1.73", "N143": "H149 1.01, H147 1.01, Si89 1.73", "H147": "N143 1.01"}, "bader_charges_e": {"N134": -1.67, "N143": -1.67, "H147": 0.43}, "gap_eV": {"r²SCAN+rVV10": 3.7, "HSE06-D3(BJ)": 4.14}, "band_edges_from_the_vacuum_eV": {"r²SCAN+rVV10": {"highest_filled": -4.24, "lowest_empty": -0.54}, "HSE06-D3(BJ)": {"highest_filled": -4.86, "lowest_empty": -0.72}}, "dipole_e_Å": 0.75}, {"state": "the arriving gas", "is": "a molecule of TiF₄", "lengths_Å": {"Ti160–F161": 1.75}, "bonded_neighbours_Å": {"Ti160": "F164 1.75, F163 1.75, F161 1.75, F162 1.75", "F161": "Ti160 1.75"}, "bader_charges_e": {"Ti160": 2.4, "F161": -0.6}, "homo_lumo_gap_eV": {"r²SCAN+rVV10": 6.95, "HSE06-D3(BJ)": 8.62}}, {"state": "the path's start", "is": "a minimum", "energy_eV": -1.27, "lengths_Å": {"Ti160–N143": 2.13, "N143–H147": 1.02, "Ti160–F161": 1.83, "Ti160–N134": 3.81, "H147–F161": 2.28}, "stiff_vibrations_per_cm": [1546, 1547, 3409, 3498, 3517, 3551, 3611], "bonded_neighbours_Å": {"N134": "H140 1.01, H137 1.01, Si86 1.71", "N143": "H147 1.02, H149 1.02, Si89 1.80, Ti160 2.13", "H147": "N143 1.02", "Ti160": "F164 1.75, F163 1.79, F162 1.82, F161 1.83, N143 2.13", "F161": "Ti160 1.83"}, "bader_charges_e": {"N134": -1.69, "N143": -1.6, "H147": 0.46, "Ti160": 2.4, "F161": -0.69, "sum over the atoms from the gas": -0.23}, "gap_eV": {"r²SCAN+rVV10": 2.1, "HSE06-D3(BJ)": 3.23}, "dipole_e_Å": -0.08}, {"state": "the saddle", "is": "a saddle", "energy_eV": 0.15, "lengths_Å": {"Ti160–N143": 1.88, "N143–H147": 1.59, "Ti160–F161": 2.88, "Ti160–N134": 4.01, "H147–F161": 0.99}, "angles_deg": {"H147–N143–Ti160": 86, "F161–Ti160–N143": 60}, "stiff_vibrations_per_cm": [1535, 2702, 2968, 3514, 3610, 3621], "bonded_neighbours_Å": {"N134": "H140 1.01, H137 1.01, Si86 1.72", "N143": "H149 1.05, Si89 1.77, Ti160 1.88", "H147": "F161 0.99", "Ti160": "F164 1.76, F162 1.77, F163 1.77, N143 1.88", "F161": "H147 0.99"}, "bader_charges_e": {"N134": -1.68, "N143": -1.72, "H147": 0.71, "Ti160": 2.31, "F161": -0.81}, "gap_eV": {"r²SCAN+rVV10": 1.67, "HSE06-D3(BJ)": 2.77}, "dipole_e_Å": 0.13}, {"state": "the path's end", "is": "a minimum", "energy_eV": 0.15, "lengths_Å": {"Ti160–N143": 1.87, "N143–H147": 1.6, "Ti160–F161": 3.04, "Ti160–N134": 4.02, "H147–F161": 0.98}, "stiff_vibrations_per_cm": [1534, 2742, 2963, 3518, 3598, 3614], "bonded_neighbours_Å": {"N134": "H140 1.01, H137 1.01, Si86 1.72", "N143": "H149 1.05, Si89 1.77, Ti160 1.87", "H147": "F161 0.98", "Ti160": "F164 1.76, F162 1.77, F163 1.77, N143 1.87", "F161": "H147 0.98"}, "bader_charges_e": {"N134": -1.68, "N143": -1.72, "H147": 0.71, "Ti160": 2.3, "F161": -0.81}, "gap_eV": {"r²SCAN+rVV10": 1.63, "HSE06-D3(BJ)": 2.74}, "dipole_e_Å": 0.13}, {"state": "the surface after the step", "is": "a minimum", "lengths_Å": {"Ti160–N143": 1.83, "Ti160–N134": 4.32}, "stiff_vibrations_per_cm": [1539, 3049, 3519, 3554, 3620], "bonded_neighbours_Å": {"N134": "H140 1.01, H137 1.01, Si86 1.72", "N143": "H149 1.04, Si89 1.74, Ti160 1.83", "Ti160": "F164 1.77, F162 1.78, F163 1.79, N143 1.83"}, "bader_charges_e": {"N134": -1.69, "N143": -1.7, "Ti160": 2.28}, "gap_eV": {"r²SCAN+rVV10": 2.0, "HSE06-D3(BJ)": 3.13}, "band_edges_from_the_vacuum_eV": {"r²SCAN+rVV10": {"highest_filled": -4.9, "lowest_empty": -2.9}, "HSE06-D3(BJ)": {"highest_filled": -5.5, "lowest_empty": -2.37}}, "dipole_e_Å": 0.21}, {"state": "the leaving gas", "is": "a molecule of HF", "lengths_Å": {"H147–F161": 0.92}, "stiff_vibrations_per_cm": [4054], "bonded_neighbours_Å": {"H147": "F161 0.92", "F161": "H147 0.92"}, "bader_charges_e": {"H147": 0.76, "F161": -0.76}, "homo_lumo_gap_eV": {"r²SCAN+rVV10": 9.72, "HSE06-D3(BJ)": 10.73}}]}, "structures": {"about": "Positions in Å of the reacting groups and the atoms that hold them, with the vacuum along +z. The slab is periodic in its plane, so two bonded atoms may be printed a cell apart. The minima and saddles are r²SCAN+rVV10's.", "the path's start": "Si86 1.53 9.79 13.04; Si89 3.87 11.61 12.96; N134 2.08 8.94 14.42; H137 2.08 9.45 15.30; H140 1.78 7.99 14.54; N143 4.48 12.48 14.42; H147 4.35 13.48 14.31; H149 5.49 12.34 14.45; Ti160 3.50 11.98 16.24; F161 2.68 13.58 15.86; F162 4.39 10.43 15.95; F163 1.95 11.17 16.61; F164 4.38 12.51 17.66", "the saddle": "Si86 1.53 9.80 13.03; Si89 3.88 11.60 12.98; N134 2.09 8.97 14.43; H137 2.06 9.50 15.29; H140 1.80 8.02 14.57; N143 4.54 12.40 14.42; H147 4.11 13.85 14.89; H149 5.50 12.72 14.14; Ti160 4.24 11.87 16.19; F161 3.85 14.62 15.45; F162 4.57 10.13 16.28; F163 2.53 12.06 16.60; F164 5.40 12.67 17.24", "the path's end": "Si86 1.53 9.80 13.03; Si89 3.88 11.60 12.98; N134 2.09 8.97 14.43; H137 2.08 9.49 15.29; H140 1.80 8.01 14.56; N143 4.54 12.41 14.42; H147 4.17 13.91 14.82; H149 5.51 12.71 14.14; Ti160 4.24 11.88 16.18; F161 3.99 14.77 15.27; F162 4.50 10.13 16.27; F163 2.54 12.18 16.60; F164 5.42 12.67 17.21"}, "run_times": ["search for the step's paths with the learned potential PET-MAD and D3(BJ) (164 atoms): 11,965 s on 16 vCPUs (AMD EPYC).", "first guesses at the step's saddles with the learned potential PET-MAD and D3(BJ) (164 atoms): 961 s on 16 vCPUs (AMD EPYC).", "searches for saddles and their ends with a learned potential, and not DFT, 3 runs (164 atoms): 32 to 475 s each on one shared H100.", "relaxations with a learned potential, and not DFT, 2 runs (162 to 164 atoms): 34 to 48 s each on one shared H100.", "checks of the proposed structures with the learned potential PET-MAD and D3(BJ), 2 runs (164 atoms): 38 to 1,035 s each on 8 vCPUs (AMD EPYC, Intel Xeon).", "search for the lowest product with the learned potential PET-MAD and D3(BJ) (164 atoms): 911 s on 16 vCPUs (AMD EPYC).", "single points of a molecule or a capped cluster in HSE06-D3(BJ), ωB97M-V, r²SCAN+rVV10, in a triple-zeta basis, in PySCF, 4 runs (2 to 17 atoms): 7 to 150 s each on 8 vCPUs (AMD EPYC, Intel Xeon).", "CCSD(T) of a molecule or a capped cluster in a triple-zeta basis, with MP2 in a quadruple-zeta one, in PySCF, 3 runs (2 to 14 atoms): 5 to 73 s each on 8 vCPUs (Intel Xeon).", "single points of a molecule or a capped cluster in HSE06-D3(BJ), ωB97M-V, r²SCAN+rVV10, in a triple-zeta basis, in PySCF, 3 runs (19 atoms): 136 to 151 s each on 16 vCPUs (Intel Xeon).", "CCSD(T) of a molecule or a capped cluster in a triple-zeta basis, with MP2 in a quadruple-zeta one, in PySCF, 4 runs (17 to 19 atoms): 973 to 2,079 s each on 16 vCPUs (AMD EPYC, Intel Xeon)."]}